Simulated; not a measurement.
{"formula": "ZnO", "space_group": "F-43m", "property": "point defect", "of": {"defect": "interstitial H"}, "method": {"name": "r²SCAN supercell at one k-point, searched from several starting structures in PBEsol, relaxed in VASP, given its energies by single points in our DFT code, corrected for its size, and set against HSE06's band edges", "program": "VASP 6.6.1 for the supercells' structures, with our DFT code for their energies, our DFT code for the band edges and the permittivity, and pydefect 0.10.1 for the correction", "known_error": "Hydrogen's levels were 0.07 eV from measured ones on average in eight semiconductors; formation energies were 0.5 eV off for Schottky and Frenkel pairs, nearly all in halides, and a like calculation of neutral oxygen vacancies was 0.8 eV off. All those tests but the oxygen vacancies' had VASP's energies for the supercells, and not our DFT code's. The cells weren't relaxed again in our DFT code, which would usually change the energies only slightly."}, "notes": ["Charges from +1 to −1 were calculated, in a supercell of 54 atoms whose images lie 9.7 Å apart. There, at one mean-value k-point, away from Γ, VASP relaxed twelve defect structures with PBEsol, and then, with r²SCAN, the best at each charge that the defect held. A relaxation stops, often at its first step in the second functional, once it is predicted to gain under 4 meV more in the first or 8 meV in the second, and that gain is counted. One that runs out of steps may have up to 50 meV left. The size correction (after Kumagai and Oba) uses a static permittivity of 9.3.", "The remaining notes are on the crystal's structure and ground state.", "A real form can lie above another if it is made at high pressure or temperature. DFT can also misrank two forms, as r²SCAN puts rutile above anatase, and hcp Co above bcc.", "The gap of an oxide of Zn, Cd, In or tetravalent Sn in r²SCAN is often half the real one."], "caution": "Some of these results are doubtful; see the notes after them.", "structure": {"cell": {"a": 4.553}, "sites": [["Zn", "4a", 0, 0, 0], ["O", "4c", 0.25, 0.25, 0.25]], "relaxed_in": "r²SCAN", "starting_structure": "a calculated one from the Materials Project"}, "values": {"host_band_gap_eV": 2.4, "stable_charges": [1, 0], "transition_levels": [{"charges": "+1/0", "above_valence_band_eV": 2.37, "below_conduction_band_eV": 0.03, "kind": "shallow donor"}], "formation_energy_with_fermi_level_at_valence_band_top_eV": {"+1": -0.73, "0": 1.64}, "formation_energy_with_fermi_level_in_mid_gap_eV": 0.47, "growth_for_these_energies": {"favours_the_defect": "most", "chemical_potentials_from_elements_at_0_K_eV": {"H": -0.71}, "in_equilibrium_with": ["H₂ gas at 1000 K and 1 bar"]}}, "measured": ["Measured on ZnO (P63mc): defect level below the conduction band 0.05 eV (for H, donor, interstitial).", "Measured on ZnO (P63mc): defect level below the conduction band 53 meV (for H, donor, bond-centred interstitial).", "Measured on ZnO (P63mc): defect level below the conduction band 37 meV (for H, donor, interstitial).", "Measured on ZnO (P63mc): defect level below the conduction band 30 meV (for H, donor, interstitial, EPR)."], "ground_state": {"method": "r²SCAN", "program": "our DFT code", "energy_above_hull_meV_per_atom": 9, "magnetic_order": "none"}, "notes_on_the_results": {"notes": ["Aligned by the mean electrostatic potential, HSE06's valence-band top lies 0.91 eV below r²SCAN's, and its conduction-band bottom 0.37 eV above r²SCAN's, whose gap is 1.13 eV with the supercell's settings. Unless it is said below, a deep level stays put while those edges move, so its depth changes by that edge's shift.", "The formation energies and levels are from single points in our DFT code with r²SCAN, at the same k-point, on the structures that VASP relaxed: the perfect cell's and the defect's at charges of +1, 0 and −1. The elements' energies are our DFT code's too, as the chemical potentials are. The structures, the spins, the orbitals that decide which states count and the band masses are VASP's. So are r²SCAN's own gap and band edges above.", "The level (+1/0) is shallow: no deeper state of its electron was found by a search that began in PBEsol, and a hydrogen-like model with a calculated band mass of 0.19 free-electron masses binds it by roughly 0.031 eV.", "At a charge of +1, it has 1 O at 0.98 Å.", "With the Fermi level at the valence-band top, the formation energy is 5.33 eV at a charge of −1. By these runs that charge is never stable, and in a larger cell the defect may not keep it.", "H₂ is taken as no richer than at 1000 K and 1 bar, and all else is at 0 K. Steam and hydrogen's other gaseous compounds are counted only as solids at 0 K, so in a crystal that hydrogen reduces easily the true formation energy is higher. With the Fermi level less than 0.73 eV above the valence-band top its energy is below zero, so it would form until it had pushed the Fermi level back.", "Only the nearest neighbours are listed, so longer bonds may be left out. HSE06 often makes so wide a gap too narrow, by a few tenths of an eV or, in the widest, by over 2 eV, so levels may lie further from one edge or both than is given, and one just inside the true gap may be missed. The edges' error also passes into the formation energies of charged states, and of those with a shallow or localised carrier.", "The remaining notes are on the crystal's structure and ground state.", "The crystal lies 9 meV per atom above another structure of this formula, a measured one (COD 2300450) in space group P6_3mc."]}, "run_times": {"this_property": ["Our DFT code, r²SCAN single point, 5 runs: from 4 s (2 atoms, 7×7×7 k-mesh) to 40 s (55 atoms, 1 k-point, spin-polarised) on 4 vCPUs, summing to 1.8 min.", "Our DFT code, HSE06 single point (2 atoms, 9×9×9 k-mesh): 6 s on 16 vCPUs (AMD EPYC).", "Our DFT code, r²SCAN single point with band energies (2 atoms, 9×9×9 k-mesh, bands at 4 k-points): 6 s on 4 vCPUs (Intel Xeon).", "Our DFT code, r²SCAN DFPT Γ-point phonons, permittivity and Born charges with their ground state (2 atoms, 10×10×10 k-mesh, further k-points of its own for the field's response): 13 s on 4 vCPUs (AMD EPYC).", "pydefect, finite-size charge corrections, 12 runs: 1 to 2 s each on 4 vCPUs (AMD EPYC), summing to 19 s.", "Its runs, timed or not, include those on the perfect crystal, and any on an element, but not those behind its hull of competing phases."]}}